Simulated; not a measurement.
{"formula": "CaRu(PO4)2", "space_group": "C2/m", "property": "band gap and magnetic moments under pressure", "method": {"name": "r²SCAN, from cells of slightly less and more volume with the shape and atoms relaxed, at 0 K", "program": "dft", "known_error": "In our tests of r²SCAN on nine mostly stiff crystals without moments, the gap's dE/d ln V was on average 1.0 eV from the measured one and its dE/dP 7 meV per GPa, though a soft crystal's error per GPa can be many times that, and those tests say nothing of a magnet's slopes."}, "notes": ["The remaining notes are on the crystal's structure and ground state.", "r²SCAN can choose the wrong magnetic order, or give one to a crystal that really has none."], "caution": "Some of these results are doubtful; see the notes after them.", "structure": {"cell": {"a": 7.902, "b": 5.249, "c": 7.035, "beta": 92.2}, "sites": [["Ca", "2a", 0, 0, 0], ["Ru", "2c", 0, 0, 0.5], ["P", "4i", 0.3627, 0, 0.722], ["O", "4i", 0.243, 0, 0.5436], ["O", "4i", 0.2828, 0, 0.9115], ["O", "8j", 0.0243, 0.2564, 0.2899]], "relaxed_in": "r²SCAN", "starting_structure": "a calculated one from the Open Quantum Materials Database"}, "values": {"gap_slope_with_pressure_meV_per_GPa": -7.5, "gap_slope_with_log_volume_eV": 0.55, "least_direct_gap_slope_with_log_volume_eV": -0.3, "log_moment_slope_with_log_volume": 0.03, "hydrostatic_bulk_modulus_GPa": 73.6}, "ground_state": {"method": "r²SCAN", "program": "dft", "energy_above_hull_meV_per_atom": 17, "band_gap_eV": 0.85, "magnetic_order": "antiferromagnetic"}, "notes_on_the_results": {"notes": ["With 2% less and more volume (steps of 0.02 in ln V), and the shape and atoms relaxed, in the same magnetic order, the pressure changes by +1.54 and −1.41 GPa, which is a bulk modulus of 73.6 GPa. Each 1% of volume changes a by 0.49%, b by 0.07% and c by 0.43%, and the angles too.", "The r²SCAN gap changes by −12 meV when squeezed and by +10 meV when stretched, so dE/d ln V is 0.55 eV and dE/dP is −7.5 meV per GPa.", "The least direct gap changes by +6 meV when squeezed and by −6 meV when stretched, so its dE/d ln V is −0.30 eV and its dE/dP is 4.1 meV per GPa.", "The integral of the spin density's size, which is 0.17 μB per atom, changes by −0.07% when squeezed and by +0.06% when stretched, so d ln m/d ln V is 0.03.", "A slope of under 1 eV in the volume is within the method's error, so even its sign is unsure.", "The remaining notes are on the crystal's structure and ground state.", "Without a U, the gap in r²SCAN of a compound with moments on an open d shell can be several times too narrow.", "The ground state leaves out spin–orbit coupling, which is strong on Ru, and can change or remove the moments, and with them the order and any gap."]}, "run_times": {"this_property": ["r²SCAN relaxation in a fixed cell, 9 runs (24 atoms, 144 k-points, spin-polarised): from 34 s (2 steps) to 60 s (6 steps) on 16 vCPUs (AMD EPYC), summing to 7.3 min.", "r²SCAN single point with band energies, 3 runs (24 atoms, 144 k-points, bands at 84 k-points, spin-polarised): 37 to 45 s each on 16 vCPUs (AMD EPYC), summing to 2.0 min.", "Together these used 2.5 vCPU-hours."]}}